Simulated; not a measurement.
{"formula": "La2Ru2Ir3B4", "space_group": "Fmmm", "property": "plasma frequency and Fermi velocity", "method": {"name": "r²SCAN", "program": "The DFT code and BoltzTraP2 26.3.1", "known_error": "In our tests on 28 metals, its plasma frequencies missed the measured ones by 13% in the median and were mostly too high, most of all in the magnets Fe and FeSn, at 1.7 and 2.6 times the measured."}, "notes": ["BoltzTraP2 interpolated the bands from 636 irreducible k-points. The sums over the Fermi surface are at 300 K, without spin–orbit coupling. The plasma frequency is Drude's, unscreened. All electrons are taken to have one mean free path λ, which isn't calculated. Correlations that make electrons heavier are left out."], "structure": {"cell": {"a": 5.56, "b": 9.934, "c": 11.486}, "sites": [["La", "8i", 0, 0, 0.3611], ["Ru", "8e", 0.25, 0.25, 0], ["Ir", "4a", 0, 0, 0], ["Ir", "8f", 0.25, 0.25, 0.25], ["B", "16m", 0, 0.1647, 0.1279]], "relaxed_in": "r²SCAN", "starting_structure": "a calculated one from the Open Quantum Materials Database"}, "values": {"plasma_frequency_eV": 3.13, "rms_fermi_velocity_1e5_m_per_s": 3.05, "resistivity_times_mean_free_path_1e-16_ohm_m2": 18.0, "lowest_plasma_frequency_eV": 2.68, "highest_plasma_frequency_eV": 3.44, "resistivity_times_mean_free_path_along_best_axis_1e-16_ohm_m2": 15.3, "resistivity_times_mean_free_path_along_worst_axis_1e-16_ohm_m2": 21.8}, "ground_state": {"method": "r²SCAN", "program": "dft", "energy_above_hull_meV_per_atom": 0, "magnetic_order": "none"}, "notes_on_the_results": {"notes": ["The plasma frequency is 3.44 eV along c, 3.21 along b and 2.68 along a, with a root mean square of 3.13. On their own k-mesh, these sums have 0.58 states per eV and atom at the Fermi level.", "The resistivity times λ is 15.3 × 10⁻¹⁶ Ω m² along c, 17.9 along b and 21.8 along a, with a harmonic mean of 18.0."]}, "run_times": {"this_property": ["r²SCAN single point with band energies, 5 runs (11 atoms, 7×7×7 k-mesh): from 9 s (bands at 99 k-points) to 23 s (bands at 636 k-points) on 16 vCPUs (AMD EPYC), summing to 82 s.", "BoltzTraP2, band interpolation and Boltzmann transport, 3 runs (11 atoms, 5 bands): from 4 s (99 irreducible k-points) to 6 s (636 irreducible k-points) on 4 vCPUs (AMD EPYC), summing to 14 s.", "Together these used 23 vCPU-minutes."]}}